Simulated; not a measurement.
{"material": "amorphous Ge₃₄Sb₃₄Se₃₂", "family": "selector and phase-change alloys", "design": {"base": "Se", "second": "Ge", "second_percent": 34, "third": "Sb", "third_percent": 34, "fourth": null, "fourth_percent": 0}, "nominal_atomic_percent": {"Ge": 34.0, "Sb": 34.0, "Se": 32.0}, "method": "One cell of this glass, which learned potentials quenched from the melt and DFT then relaxed. One cell's values scatter about the glass's. The melts were cooled under a load, which was chosen to bring six trial glasses near their measured densities. So fast a quench leaves more disorder than a real glass has, and the composition may really crystallise or unmix. The cells were relaxed in r²SCAN+rVV10 at one k-point, without spin, first by VASP and then more tightly by our DFT code, which moved this cell's atoms by up to 0.03 Å. The density, the neighbours, the spectrum and HSE06's levels are our DFT code's, of the cells as it left them. The moduli, the formation energy and any dielectric constant are VASP's, of the cells as VASP had left them. A cell counts as relaxed if no force is over 0.15 eV/Å. A learned potential proposes how the ions follow a strain or a field, and directions in which it slides are pinned. That can leave one cell's modulus a fifth too high. The moduli are Voigt's averages, an upper bound. Neighbours are counted within 0.4 Å of the sum of their covalent radii but not across four-membered rings, and their means are over the atoms. The mean bond length averages each kind of bond's median. The formation energy is from the elements' crystals and molecules, whose runs had their own cutoff and k-meshes, with no correction. The electrons' responses are plain r²SCAN's. The spectrum is our DFT code's, of independent electrons on a 2×2×2 mesh, with the empty bands raised by HSE06's shift. Tauc's line is fitted where α is 100,000 to 400,000 per cm. The index is at 1550 nm, from that spectrum alone. The index leaves out the defects' absorption, below the Tauc gap or under 0.25 eV in r²SCAN. A nearly gapless cell's index can be a fifth from the others'. In plain r²SCAN this cell's gap is 0.31 eV at Γ, but it has none on the spectrum's mesh, so a gap at Γ overstates its band gap.", "check_against_measurements": {"summary": "Against measurements on chalcogenide films and glasses, this method's mean error, and its root-mean-square error in a change, were: density 3% low and 4% (32 cases, and 1 with no value); Young's modulus 14% low and 20% (32 cases); index 7% high and 11% (18 cases); dielectric constant κ 4% high and 24% (8 cases, and 2 with no value); Tauc gap 22% low and 29% (27 cases). Over amorphous materials of all sorts, they were 1% high and 2% for 50 bond lengths, and 1% high and 13% for 53 coordination numbers. Between like materials the Tauc gap did no better than predicting no change. There were too few cases to judge dielectric constant κ. No formation energy or thermal conductivity was compared. The check didn't have our DFT code's relaxation, spectra and levels, so the errors with those are untested.", "properties": {"density": {"bar": "met", "least_change_taken_as_resolved": "10%"}, "Young's modulus": {"bar": "missed, with an error in a change of 20%, against a bar of 13% and 44% for predicting no change", "least_change_taken_as_resolved": "22%"}, "refractive index": {"bar": "missed, with an error in a change of 11%, against a bar of 3.5% and 22% for predicting no change", "least_change_taken_as_resolved": "13%"}, "mean bond length": {"bar": "missed, with an error in a change of 2.7% among films, against a bar of 2% and 22% for predicting no change", "least_change_taken_as_resolved": "4%"}, "mean coordination number": {"bar": "missed, with an error in a change of 13% (15% among films), against a bar of 10% and 69% for predicting no change", "least_change_taken_as_resolved": "17%"}}, "failed": {"Tauc gap, between like materials": "an error in a change of 29%, against a bar of 9% and 24% for predicting no change"}}, "atoms_in_the_cell": {"Ge": 34, "Sb": 34, "Se": 32}, "density_g_per_cm3": 5.35, "youngs_modulus_gpa": null, "mean_coordination": 3.06, "mean_bond_length_angstrom": 2.596, "formation_energy_ev_per_atom": -0.021, "refractive_index": 4.544, "tauc_gap_ev": null, "bulk_modulus_gpa": null, "shear_modulus_gpa": null, "hse06_gap_between_levels_at_gamma_ev": 0.443, "failures": ["It gave no response to a field. As VASP had left it, its gap in r²SCAN is under 0.25 eV, which is too narrow for a finite field."], "structure_from_the_learned_potential": {"cubic_cell_side_angstrom": 14.202, "positions_angstrom": {"Ge": [[9.937, 0.918, 9.089], [7.719, 3.33, 10.861], [8.025, 12.337, 7.689], [1.977, 1.309, 0.952], [12.572, 11.853, 9.878], [10.527, 1.122, 13.71], [2.693, 3.055, 10.3], [5.273, 12.647, 13.118], [1.684, 4.285, 8.337], [10.326, 3.497, 6.157], [4.621, 2.715, 11.94], [13.127, 8.266, 8.899], [3.155, 6.597, 5.793], [0.683, 8.058, 3.303], [11.975, 13.767, 8.37], [8.118, 14.086, 1.953], [9.421, 7.098, 6.818], [1.61, 0.933, 9.602], [6.161, 2.843, 4.099], [2.834, 0.376, 7.518], [8.052, 0.033, 6.063], [1.374, 3.769, 12.314], [4.479, 11.988, 5.851], [6.491, 7.238, 9.083], [10.225, 13.966, 4.923], [8.698, 2.062, 7.296], [13.142, 2.899, 0.937], [4.608, 5.626, 9.829], [6.756, 4.777, 5.561], [5.676, 9.541, 0.65], [1.602, 10.567, 0.433], [12.66, 8.694, 12.97], [6.041, 10.88, 7.413], [13.551, 1.411, 8.745]], "Sb": [[6.871, 3.813, 8.118], [0.481, 0.301, 4.057], [9.834, 3.638, 13.035], [13.776, 12.302, 12.231], [11.678, 1.991, 4.476], [9.382, 9.301, 1.316], [12.17, 7.232, 6.607], [8.524, 2.403, 2.837], [8.752, 5.82, 9.101], [6.895, 8.427, 6.693], [10.244, 10.612, 10.106], [11.837, 4.718, 7.995], [12.178, 10.03, 3.625], [9.194, 5.428, 4.722], [1.375, 6.914, 9.185], [11.708, 2.486, 10.443], [4.757, 10.274, 9.695], [6.11, 10.72, 3.04], [11.028, 5.331, 0.868], [13.541, 6.437, 14.163], [7.425, 3.575, 0.471], [11.317, 7.922, 10.779], [9.23, 7.12, 13.702], [5.517, 6.999, 4.587], [5.585, 13.371, 2.057], [5.568, 0.241, 4.959], [8.334, 13.192, 10.212], [7.407, 6.281, 1.536], [2.125, 12.866, 10.91], [13.909, 3.163, 6.76], [9.985, 10.573, 7.203], [11.315, 10.809, 13.961], [4.217, 2.823, 0.542], [11.965, 12.374, 6.128]], "Se": [[2.559, 4.756, 14.17], [0.575, 9.719, 12.341], [13.963, 10.464, 8.481], [3.042, 7.129, 11.119], [4.393, 3.959, 2.974], [13.102, 11.324, 1.573], [8.7, 13.848, 13.85], [11.9, 0.846, 1.402], [3.528, 4.508, 6.843], [0.314, 9.925, 4.737], [5.973, 4.894, 11.862], [3.233, 14.074, 12.941], [2.612, 8.3, 7.374], [5.111, 0.91, 7.703], [1.893, 13.431, 2.087], [2.088, 8.343, 1.448], [13.75, 5.193, 11.767], [3.766, 10.513, 4.118], [11.665, 0.187, 11.821], [2.462, 12.249, 7.101], [7.682, 10.414, 13.877], [5.312, 7.215, 0.328], [2.39, 1.463, 5.394], [1.299, 6.047, 4.382], [4.048, 10.415, 13.329], [5.41, 12.641, 10.483], [0.683, 2.615, 2.743], [12.59, 7.562, 2.693], [0.344, 1.726, 13.325], [6.488, 1.306, 11.506], [9.708, 12.631, 3.008], [6.88, 9.062, 10.574]]}}, "structure_relaxed_by_dft": {"cubic_cell_side_angstrom": 14.154, "positions_angstrom": {"Ge": [[9.889, 0.984, 8.988], [7.747, 3.308, 10.775], [7.88, 12.333, 7.658], [1.982, 1.269, 0.885], [12.457, 11.756, 9.886], [10.51, 1.09, 13.608], [2.732, 3.102, 10.227], [5.283, 12.671, 13.058], [1.484, 4.343, 8.377], [10.237, 3.563, 5.977], [4.636, 2.61, 11.882], [13.144, 8.204, 8.954], [3.092, 6.574, 5.871], [0.713, 7.988, 3.321], [11.898, 13.671, 8.363], [8.092, 14.122, 1.986], [9.553, 7.307, 6.808], [1.568, 0.983, 9.581], [6.197, 2.886, 4.076], [2.771, 0.4, 7.496], [7.953, 0.05, 6.012], [1.432, 3.748, 12.259], [4.383, 11.978, 5.82], [6.407, 7.192, 8.999], [10.167, 13.899, 4.921], [8.664, 2.114, 7.169], [13.062, 2.809, 0.92], [4.573, 5.543, 9.829], [6.737, 4.913, 5.451], [5.638, 9.466, 0.645], [1.685, 10.469, 0.452], [12.606, 8.704, 13.001], [5.919, 10.826, 7.383], [13.488, 1.359, 8.647]], "Sb": [[6.903, 3.909, 7.968], [0.492, 0.273, 4.006], [9.925, 3.627, 12.904], [13.759, 12.269, 12.181], [11.677, 1.974, 4.453], [9.363, 9.312, 1.375], [12.41, 7.126, 6.651], [8.606, 2.478, 2.804], [8.76, 5.877, 9.016], [6.846, 8.432, 6.656], [10.14, 10.478, 10.187], [11.772, 4.648, 7.876], [12.093, 9.879, 3.813], [9.176, 5.599, 4.649], [1.418, 6.912, 9.369], [11.693, 2.526, 10.295], [4.71, 10.174, 9.714], [6.028, 10.703, 3.017], [11.046, 5.254, 0.864], [13.523, 6.422, 14.118], [7.485, 3.502, 0.385], [11.305, 7.858, 10.796], [9.24, 7.113, 13.775], [5.367, 7.099, 4.587], [5.549, 13.393, 2.089], [5.428, 0.282, 4.968], [8.257, 13.21, 10.161], [7.307, 6.153, 1.504], [2.086, 12.811, 10.766], [13.811, 3.04, 6.602], [9.817, 10.492, 7.294], [11.338, 10.844, 14.101], [4.281, 2.713, 0.578], [11.834, 12.221, 6.162]], "Se": [[2.641, 4.67, 14.115], [0.585, 9.668, 12.296], [13.922, 10.416, 8.524], [3.259, 7.203, 11.168], [4.496, 4.067, 2.884], [13.064, 11.244, 1.845], [8.616, 13.874, 13.798], [11.918, 0.664, 1.282], [3.417, 4.504, 6.933], [0.316, 9.804, 4.821], [6.005, 4.779, 11.815], [3.21, 14.073, 12.772], [2.478, 8.286, 7.387], [5.03, 0.934, 7.734], [1.839, 13.346, 2.016], [2.204, 8.269, 1.525], [13.785, 5.231, 11.703], [3.638, 10.577, 4.014], [11.609, 0.18, 11.686], [2.331, 12.249, 7.026], [7.65, 10.401, 13.866], [5.295, 7.169, 0.164], [2.363, 1.491, 5.354], [1.344, 5.959, 4.355], [4.033, 10.405, 13.281], [5.415, 12.543, 10.465], [0.685, 2.583, 2.699], [12.59, 7.451, 2.723], [0.329, 1.75, 13.213], [6.541, 1.223, 11.398], [9.632, 12.572, 2.995], [6.803, 8.951, 10.59]]}}, "structure_as_vasp_had_left_it": {"cubic_cell_side_angstrom": 14.164, "positions_angstrom": {"Ge": [[9.893, 0.984, 9.0], [7.745, 3.3, 10.781], [7.889, 12.337, 7.657], [1.99, 1.252, 0.871], [12.464, 11.769, 9.887], [10.52, 1.087, 13.609], [2.738, 3.107, 10.236], [5.295, 12.681, 13.071], [1.486, 4.356, 8.389], [10.245, 3.566, 5.98], [4.633, 2.601, 11.899], [13.148, 8.213, 8.955], [3.093, 6.586, 5.881], [0.709, 7.989, 3.326], [11.909, 13.689, 8.365], [8.1, 14.127, 1.979], [9.543, 7.315, 6.813], [1.569, 0.985, 9.591], [6.206, 2.885, 4.074], [2.769, 0.4, 7.501], [7.957, 0.049, 6.011], [1.435, 3.753, 12.268], [4.384, 11.983, 5.819], [6.413, 7.187, 9.019], [10.176, 13.917, 4.915], [8.671, 2.112, 7.174], [13.076, 2.817, 0.917], [4.571, 5.539, 9.843], [6.736, 4.914, 5.457], [5.641, 9.469, 0.645], [1.677, 10.483, 0.465], [12.609, 8.713, 13.01], [5.923, 10.83, 7.388], [13.499, 1.374, 8.651]], "Sb": [[6.907, 3.909, 7.979], [0.478, 0.273, 4.0], [9.928, 3.627, 12.902], [13.759, 12.283, 12.194], [11.695, 1.985, 4.442], [9.365, 9.314, 1.388], [12.42, 7.141, 6.642], [8.625, 2.478, 2.8], [8.776, 5.874, 9.033], [6.846, 8.429, 6.67], [10.14, 10.487, 10.177], [11.78, 4.662, 7.883], [12.101, 9.889, 3.827], [9.176, 5.602, 4.645], [1.417, 6.923, 9.391], [11.697, 2.549, 10.295], [4.711, 10.175, 9.729], [6.041, 10.706, 3.019], [11.055, 5.246, 0.866], [13.536, 6.432, 14.134], [7.483, 3.501, 0.382], [11.305, 7.858, 10.801], [9.245, 7.116, 13.785], [5.369, 7.106, 4.584], [5.55, 13.399, 2.083], [5.427, 0.285, 4.968], [8.26, 13.203, 10.173], [7.306, 6.157, 1.514], [2.085, 12.81, 10.769], [13.834, 3.06, 6.6], [9.83, 10.497, 7.273], [11.341, 10.855, 14.117], [4.286, 2.714, 0.582], [11.854, 12.24, 6.153]], "Se": [[2.637, 4.672, 14.133], [0.58, 9.679, 12.308], [13.934, 10.427, 8.528], [3.268, 7.209, 11.187], [4.505, 4.078, 2.888], [13.08, 11.248, 1.85], [8.636, 13.863, 13.8], [11.928, 0.668, 1.281], [3.423, 4.512, 6.942], [0.322, 9.807, 4.828], [6.008, 4.771, 11.831], [3.213, 14.081, 12.776], [2.478, 8.296, 7.4], [5.032, 0.938, 7.729], [1.851, 13.346, 2.027], [2.201, 8.272, 1.528], [13.797, 5.24, 11.711], [3.642, 10.576, 4.011], [11.622, 0.186, 11.683], [2.328, 12.257, 7.025], [7.657, 10.405, 13.876], [5.294, 7.171, 0.163], [2.342, 1.502, 5.364], [1.343, 5.961, 4.367], [4.035, 10.416, 13.296], [5.419, 12.552, 10.464], [0.696, 2.584, 2.692], [12.595, 7.452, 2.724], [0.327, 1.751, 13.211], [6.544, 1.212, 11.429], [9.64, 12.576, 2.994], [6.812, 8.956, 10.605]]}}, "notes_on_the_results": {"why_null": "Values of tauc_gap_ev that aren't known to be sound are left out. Values of youngs_modulus_gpa, bulk_modulus_gpa and shear_modulus_gpa that aren't known to be sound are left out."}, "run_times": ["melt and quench on a learned NEP in LAMMPS, and an anneal on PET-MAD-S 1.6, 6 runs (100 atoms): 986 to 1,336 s each on 4 vCPUs (AMD EPYC).", "r²SCAN+rVV10 relaxation in our DFT code, 6 runs (100 atoms): 71 to 328 s each on 8 vCPUs (AMD EPYC).", "r²SCAN optical spectrum and HSE06 levels in our DFT code, 6 runs (100 atoms): 129 to 268 s each on 16 vCPUs (AMD EPYC, Intel Xeon)."]}